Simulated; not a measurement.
{"formula": "GdZnInSe3", "space_group": "Cmcm", "property": "altermagnetism and spin splitting", "method": {"name": "r²SCAN+rVV10", "program": "dft", "known_error": "Its classing of a given order agreed with a second analysis for all 137 antiferromagnets in our tests, so it is as sure as the calculated order and structure."}, "notes": ["The remaining notes are on the crystal's structure and ground state.", "The gap in r²SCAN+rVV10 is typically 20 to 30% too narrow, by our tests.", "r²SCAN+rVV10 can choose the wrong magnetic order, or give one to a crystal that really has none."], "structure": {"cell": {"a": 4.093, "b": 14.25, "c": 10.911}, "sites": [["Gd", "4a", 0, 0, 0], ["Zn", "4c", 0, 0.4624, 0.25], ["In", "4c", 0, 0.7511, 0.25], ["Se", "4c", 0, 0.0679, 0.25], ["Se", "8f", 0, 0.3666, 0.0653]], "relaxed_in": "r²SCAN+rVV10", "starting_structure": "a calculated one from the Open Quantum Materials Database"}, "values": {"is_altermagnet": false, "largest_spin_moment_within_a_sphere_μB": 6.98, "best_other_order_less_best_altermagnet_meV_per_magnetic_atom": -1.0}, "ground_state": {"method": "r²SCAN+rVV10", "program": "dft", "energy_above_hull_meV_per_atom": 73, "magnetic_order": "antiferromagnetic"}, "notes_on_the_results": {"notes": ["In the calculated order, spins are opposed in all of the Gd–Gd pairs at 4.09 Å and in all at 5.46 Å. The real crystal's pattern can be another.", "It isn't an altermagnet, since a translation takes one spin's atoms to the other's, which makes the two spins' bands the same at every k-point. Of the orders that were searched, the best altermagnet lies 1 meV per Gd higher. That compares the best order of each sort on the structure and k-points of the search's rougher runs, and so leaves out what each gains by relaxing."]}}